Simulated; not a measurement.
{"formula": "CoAl3", "space_group": "Cmcm", "property": "relaxed structure and formation energy", "method": {"name": "r²SCAN", "program": "dft", "known_error": "On magnetic metals in our tests, it missed measured formation enthalpies by 0.08 eV per atom and volumes by 2% on average. Its competing phases and elements may have used any of our builds. Put on one zero, their energies agreed within 0.13 meV per atom in nine of ten, but about one magnetic run in fifty ended in another state."}, "notes": ["A learned potential took the relaxation's first steps, and DFT finished it. No distortion of lower symmetry was looked for, except any that an order of spins or orbitals brings, so the crystal may be unstable against one.", "The hull is built from a list of measured and predicted phases of these elements, in the same method. Most of those were relaxed by a learned potential and then loosely by DFT, which in a few left the potential's cell as it was.", "In our tests the cohesive energies of 22 transition metals missed by 0.4 eV per atom on average, and a compound carries its elements' errors in proportion.", "The states at the Fermi level are averaged over about 0.1 eV.", "A label such as Al1 counts that element's sites, in the structure's order.", "The formation energy is relative to ferromagnetic fcc Co (lower in r²SCAN than its usual form) and fcc Al.", "r²SCAN puts the magnetic metals Cr, Fe and Co too low in energy beside many of their compounds, so one that has been made can seem unstable, most of all where that element is among its competing phases. In our tests, the formation energies of CoSb, Co₂P, Zr₂Co, HfCo₂, FeGe, FeSi and Cr₃Si lay about 0.1 to 0.2 eV per atom above measured ones, but those of Pt's alloys with Cr or Fe (CrPt₃, FePt, FePt₃ and Fe₃Pt) lay about as far below.", "r²SCAN can give a metal moments that are too large, or that the real one lacks, and can choose the wrong order."], "caution": "Some of these results are doubtful; see the notes after them.", "structure": {"cell": {"a": 2.92, "b": 9.253, "c": 8.071}, "sites": [["Co", "4c", 0, 0.2407, 0.25], ["Al", "4c", 0, 0.9549, 0.25], ["Al", "8f", 0, 0.3619, 0.5412]], "relaxed_in": "r²SCAN", "before_relaxation": {"source": "a calculated one from the Alexandria database", "space_group": "Cmcm", "cell": {"a": 2.961, "b": 9.313, "c": 8.105}, "sites": [["Co", "4c", 0, 0.2404, 0.25], ["Al", "4c", 0, 0.9546, 0.25], ["Al", "8f", 0, 0.3618, 0.5409]]}}, "values": {"formation_energy_eV_per_atom": -0.327, "energy_above_hull_meV_per_atom": 39, "cohesive_energy_eV_per_atom": 4.2, "band_gap_eV": 0.0, "states_at_fermi_level_per_eV_per_atom": 0.23, "unenhanced_sommerfeld_coefficient_mJ_per_K2_per_mol_of_atoms": 0.54, "density_g_per_cm3": 4.26, "volume_Å3_per_atom": 13.63, "magnetic_order": "antiferromagnetic", "kind_of_order_is_decided_in_this_method": true, "net_moment_μB_per_formula_unit": 0.0, "dimensions_of_bonding": 3, "is_polar": false, "nearest_neighbours_Å": {"Co–Al": 2.42}, "neighbours": {"Co": "9 Al at 2.42 to 2.64 Å", "Al1": "3 Co (2 at 2.46 and 1 at 2.64 Å) and 10 Al (4 at 2.80, 4 at 2.90 and 2 at 2.92 Å)", "Al2": "3 Co (2 at 2.42 and 1 at 2.60 Å) and 9 Al at 2.62 to 2.92 Å [anticuboctahedron]"}, "shortest_distances_of_other_pairs_Å": {"Co–Co": 2.92}, "lowest_mixture_of_other_formulas": [{"formula": "Co2Al5", "space_group": "P6_3/mmc", "share_of_atoms": 0.656, "formation_energy_eV_per_atom": -0.408, "structure_is_from": "the Materials Project"}, {"formula": "Co2Al9", "space_group": "P2_1/c", "share_of_atoms": 0.344, "formation_energy_eV_per_atom": -0.283, "structure_is_from": "the Materials Project"}], "energy_above_that_mixture_meV_per_atom": 38}, "measured": ["Measured on CoAl3 (phase not stated): formation enthalpy -36.4 kcal/mol (298 K)."], "notes_on_the_results": {"notes": ["The crystal lies 39 meV per atom above another structure of this formula, one built by analogy with a form of IrAl₃, in space group P6_3/mmc. That structure has a formation energy of −0.366 eV per atom and 13.7 Å³ per atom, and is listed with 8 atoms in its primitive cell. On its own mesh of k-points, that structure's gap is zero in r²SCAN.", "Its electrons could fill whole bands, but these overlap the next by at least 0.78 eV."]}, "run_times": {"relaxation_and_ground_state": ["The learned potential PET-OMat, first guess at the structure, which DFT may not use (8 atoms): 9 s on 4 vCPUs (Intel Xeon).", "r²SCAN single point, 6 runs (8 atoms): from 7 s (80 k-points, spin-polarised) to 32 s (288 k-points, spin-polarised, light settings) on 4 vCPUs (Intel Xeon), summing to 95 s.", "r²SCAN single point, 11 runs (spin-polarised): from 4 s (16 atoms, 144 k-points, light settings) to 24 s (32 atoms, 72 k-points, light settings) on 16 vCPUs, summing to 1.8 min.", "r²SCAN relaxation, 2 runs (8 atoms, spin-polarised): 8 s (324 k-points, 7 steps) and 19 s (864 k-points, 5 steps) on 16 vCPUs (AMD EPYC).", "r²SCAN single point with band energies (8 atoms, 864 k-points, bands at 355 k-points, spin-polarised): 37 s on 16 vCPUs (Intel Xeon).", "Together these used 53 vCPU-minutes."]}}